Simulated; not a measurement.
{"material": "amorphous As₁₄Se₈₆", "family": "infrared chalcogenide glasses", "design": {"base": "Se", "second": "As", "second_percent": 14, "third": null, "third_percent": 0, "fourth": null, "fourth_percent": 0}, "nominal_atomic_percent": {"As": 14.0, "Se": 86.0}, "method": "One cell of this glass, which learned potentials quenched from the melt and DFT then relaxed. One cell's values scatter about the glass's. The melts were cooled under a load, which was chosen to bring six trial glasses near their measured densities. So fast a quench leaves more disorder than a real glass has, and the composition may really crystallise or unmix. VASP then calculated the cells in r²SCAN+rVV10 at one k-point, without spin. A cell counts as relaxed if no force is over 0.15 eV/Å. A learned potential proposes how the ions follow a strain or a field, and directions in which it slides are pinned. That can leave one cell's modulus a fifth too high. The moduli are Voigt's averages, an upper bound. Neighbours are counted within 0.4 Å of the sum of their covalent radii but not across four-membered rings, and their means are over the atoms. The mean bond length averages each kind of bond's median. The formation energy is from the elements' crystals and molecules, whose runs had their own cutoff and k-meshes, with no correction. The electrons' responses are plain r²SCAN's. The spectrum is of independent electrons on a finer mesh, with the empty bands raised by HSE06's shift. Tauc's line is fitted where α is 100,000 to 400,000 per cm. The index is at 1550 nm, from that spectrum alone. The index leaves out the defects' absorption, below the Tauc gap or under 0.25 eV in r²SCAN. A nearly gapless cell's index can be a fifth from the others'.", "check_against_measurements": {"summary": "Against measurements on chalcogenide films and glasses, this method's mean error, and its root-mean-square error in a change, were: density 3% low and 4% (32 cases, and 1 with no value); Young's modulus 14% low and 20% (32 cases); index 7% high and 11% (18 cases); dielectric constant κ 4% high and 24% (8 cases, and 2 with no value); Tauc gap 22% low and 29% (27 cases). Over amorphous materials of all sorts, they were 1% high and 2% for 50 bond lengths, and 1% high and 13% for 53 coordination numbers. Between like materials the Tauc gap did no better than predicting no change. There were too few cases to judge dielectric constant κ. No formation energy or thermal conductivity was compared.", "properties": {"density": {"bar": "met", "least_change_taken_as_resolved": "10%"}, "Young's modulus": {"bar": "missed, with an error in a change of 20%, against a bar of 13% and 44% for predicting no change", "least_change_taken_as_resolved": "22%"}, "refractive index": {"bar": "missed, with an error in a change of 11%, against a bar of 3.5% and 22% for predicting no change", "least_change_taken_as_resolved": "13%"}, "mean bond length": {"bar": "missed, with an error in a change of 2.7% among films, against a bar of 2% and 22% for predicting no change", "least_change_taken_as_resolved": "4%"}, "mean coordination number": {"bar": "missed, with an error in a change of 13% (15% among films), against a bar of 10% and 69% for predicting no change", "least_change_taken_as_resolved": "17%"}}, "failed": {"Tauc gap, between like materials": "an error in a change of 29%, against a bar of 9% and 24% for predicting no change"}}, "atoms_in_the_cell": {"As": 14, "Se": 86}, "density_g_per_cm3": 4.261, "youngs_modulus_gpa": 13.989, "mean_coordination": 2.14, "mean_bond_length_angstrom": 2.388, "formation_energy_ev_per_atom": 0.051, "bulk_modulus_gpa": 10.585, "shear_modulus_gpa": 5.466, "failures": [], "structure_from_the_learned_potential": {"cubic_cell_side_angstrom": 14.475, "positions_angstrom": {"As": [[4.04, 11.482, 6.749], [13.512, 4.541, 10.622], [12.786, 8.059, 2.035], [8.594, 13.116, 0.369], [10.545, 2.32, 9.022], [4.938, 13.402, 0.81], [12.468, 6.146, 5.404], [2.851, 0.182, 5.056], [10.659, 10.991, 3.787], [6.629, 0.885, 6.542], [1.787, 5.415, 12.059], [10.28, 8.123, 13.687], [2.822, 10.534, 0.673], [8.447, 8.064, 2.093]], "Se": [[11.207, 7.375, 3.735], [8.127, 0.46, 10.992], [4.779, 13.16, 5.166], [8.409, 2.646, 10.185], [4.484, 14.42, 10.559], [13.994, 9.153, 5.3], [4.666, 11.349, 2.011], [7.909, 8.158, 14.217], [3.819, 4.648, 13.185], [1.154, 13.02, 5.614], [7.392, 4.096, 13.946], [9.04, 0.964, 14.383], [6.122, 1.738, 4.339], [13.817, 0.04, 5.902], [4.483, 6.264, 5.767], [3.671, 9.916, 4.948], [9.307, 6.42, 10.804], [1.905, 4.011, 4.36], [4.082, 10.076, 13.139], [8.202, 11.259, 3.414], [11.577, 13.765, 12.632], [6.574, 12.75, 13.59], [8.69, 14.323, 5.824], [13.037, 3.961, 4.515], [3.71, 5.472, 3.731], [8.987, 5.685, 2.376], [10.209, 2.234, 2.767], [7.795, 13.423, 2.631], [10.512, 4.438, 7.882], [4.237, 4.629, 9.5], [12.952, 13.044, 9.16], [1.438, 3.435, 2.154], [11.969, 2.585, 1.315], [7.595, 8.511, 5.111], [3.004, 13.175, 13.794], [14.351, 11.216, 11.938], [13.503, 0.856, 1.808], [4.277, 8.79, 9.942], [9.158, 13.035, 7.797], [3.379, 0.653, 12.504], [13.767, 0.589, 8.166], [11.223, 9.758, 9.358], [2.897, 14.088, 8.877], [2.257, 14.387, 2.709], [8.318, 6.535, 6.168], [6.934, 4.774, 1.684], [2.28, 9.957, 10.474], [12.388, 13.331, 1.391], [2.1, 1.794, 8.301], [4.198, 7.695, 13.025], [0.184, 9.776, 13.804], [7.351, 13.59, 9.23], [12.132, 2.594, 10.826], [4.619, 3.269, 11.457], [6.222, 10.759, 7.472], [11.213, 9.534, 0.968], [13.9, 9.973, 3.066], [13.861, 13.388, 12.694], [4.1, 2.967, 7.863], [13.698, 7.731, 12.921], [1.104, 10.06, 8.428], [14.069, 8.267, 8.473], [2.563, 8.381, 1.712], [11.289, 11.431, 6.089], [1.198, 6.45, 8.668], [6.302, 8.019, 3.169], [4.448, 7.262, 0.858], [11.095, 6.199, 9.319], [7.791, 7.792, 9.617], [0.201, 6.942, 4.866], [0.805, 3.265, 11.645], [10.479, 9.435, 7.214], [14.28, 4.647, 8.269], [5.713, 10.659, 9.749], [0.409, 6.021, 13.972], [7.146, 3.846, 4.862], [11.306, 13.268, 3.538], [10.569, 10.323, 12.639], [11.015, 13.705, 10.199], [6.878, 6.31, 8.052], [6.857, 1.853, 13.943], [7.461, 3.122, 7.121], [3.105, 1.844, 1.706], [9.306, 10.389, 10.706], [3.08, 8.071, 6.302], [11.226, 2.594, 4.962]]}}, "structure_relaxed_by_dft": {"cubic_cell_side_angstrom": 14.511, "positions_angstrom": {"As": [[4.067, 11.583, 6.759], [13.6, 4.497, 10.596], [12.73, 7.978, 2.063], [8.66, 13.13, 0.436], [10.598, 2.355, 9.007], [5.037, 13.395, 0.745], [12.576, 6.129, 5.467], [2.808, 0.179, 4.959], [10.604, 11.012, 3.811], [6.645, 0.807, 6.53], [1.828, 5.487, 12.129], [10.209, 8.135, 13.713], [2.782, 10.592, 0.73], [8.424, 8.073, 2.124]], "Se": [[11.236, 7.385, 3.845], [8.315, 0.445, 11.066], [4.766, 13.222, 5.104], [8.596, 2.67, 10.375], [4.578, 0.078, 10.635], [14.013, 9.172, 5.264], [4.719, 11.326, 1.937], [7.845, 8.226, 14.298], [3.854, 4.696, 13.267], [1.169, 12.959, 5.408], [7.177, 4.052, 14.095], [9.074, 0.959, 14.427], [6.006, 1.637, 4.354], [13.875, 14.438, 5.795], [4.464, 6.344, 5.794], [3.67, 9.998, 4.977], [9.13, 6.464, 10.852], [1.885, 4.054, 4.4], [3.983, 10.138, 13.168], [8.139, 11.273, 3.437], [11.608, 13.777, 12.595], [6.715, 12.677, 13.614], [8.746, 14.284, 5.82], [13.109, 3.909, 4.625], [3.684, 5.518, 3.769], [8.973, 5.676, 2.404], [10.258, 2.31, 2.878], [7.716, 13.443, 2.666], [10.545, 4.538, 7.99], [4.209, 4.699, 9.536], [12.985, 12.955, 9.064], [1.383, 3.453, 2.201], [12.058, 2.466, 1.431], [7.556, 8.557, 5.168], [3.104, 13.279, 13.746], [14.34, 11.195, 11.842], [13.58, 0.708, 1.896], [4.295, 8.916, 9.905], [9.182, 13.052, 7.825], [3.496, 0.806, 12.611], [13.951, 0.418, 8.072], [11.11, 9.822, 9.405], [2.948, 14.162, 9.076], [2.392, 14.447, 2.575], [8.342, 6.573, 6.175], [6.895, 4.739, 1.837], [2.299, 10.087, 10.442], [12.464, 13.236, 1.372], [2.214, 1.803, 8.233], [4.132, 7.768, 13.09], [0.101, 9.829, 13.778], [7.396, 13.771, 9.237], [12.383, 2.434, 10.645], [4.759, 3.419, 11.497], [6.243, 10.882, 7.49], [11.161, 9.482, 1.01], [13.969, 9.888, 3.019], [13.867, 13.354, 12.664], [4.234, 2.967, 7.958], [13.681, 7.754, 12.96], [1.124, 10.105, 8.353], [14.178, 8.296, 8.541], [2.546, 8.442, 1.753], [11.257, 11.463, 6.116], [1.251, 6.46, 8.688], [6.283, 8.074, 3.22], [4.463, 7.36, 0.861], [11.064, 6.221, 9.551], [7.711, 7.857, 9.596], [0.266, 6.942, 4.929], [0.912, 3.313, 11.613], [10.463, 9.451, 7.232], [14.338, 4.704, 8.224], [5.711, 10.797, 9.769], [0.401, 6.098, 14.019], [7.319, 3.61, 4.768], [11.188, 13.276, 3.421], [10.533, 10.341, 12.68], [11.083, 13.734, 10.118], [6.87, 6.328, 8.017], [6.842, 1.769, 14.089], [7.487, 3.074, 7.088], [3.126, 1.966, 1.665], [9.216, 10.516, 10.782], [3.072, 8.165, 6.343], [11.234, 2.622, 5.082]]}}, "run_times": ["melt and quench on a learned NEP in LAMMPS, and an anneal on PET-MAD-S 1.6, 6 runs (100 atoms): 725 to 1,108 s each on 4 vCPUs (AMD EPYC, Intel Xeon).", "r²SCAN+rVV10 relaxation in VASP, 6 runs (100 atoms): 564 to 3,057 s each on 16 vCPUs (AMD EPYC, Intel Xeon).", "r²SCAN response to a field in VASP, 3 runs (100 atoms): 1,364 to 3,310 s each on 16 vCPUs (AMD EPYC, Intel Xeon).", "r²SCAN+rVV10 force constants in VASP, 3 runs (100 atoms): 422 to 781 s each on 16 vCPUs (AMD EPYC, Intel Xeon).", "r²SCAN+rVV10 elastic constants in VASP, 5 runs (100 atoms): 684 to 1,525 s each on 16 vCPUs (AMD EPYC, Intel Xeon).", "HSE06 levels in VASP, 4 runs (100 atoms): 198 to 472 s each on 16 vCPUs (AMD EPYC, Intel Xeon).", "r²SCAN optical spectrum in VASP, 4 runs (100 atoms): 577 to 844 s each on 16 vCPUs (AMD EPYC, Intel Xeon).", "r²SCAN response to a field in VASP, with no result: 3,125 s on 16 vCPUs (Intel Xeon).", "r²SCAN+rVV10 elastic constants in VASP, with no result: 1,231 s on 16 vCPUs (AMD EPYC)."]}